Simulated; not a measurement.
{"formula": "In8As7P", "space_group": "F-43m", "property": "point defect", "of": {"defect": "P vacancy"}, "method": {"name": "r²SCAN+rVV10 supercell at one k-point, searched from several starting structures in PBEsol, corrected for its size, and set against HSE06's band edges", "program": "VASP 6.6.1, with our DFT code for the band edges and the permittivity, and pydefect 0.10.1 for the correction", "known_error": "Seven anion vacancies' levels were 0.6 eV from measured ones on average; formation energies were 0.5 eV off for Schottky and Frenkel pairs, nearly all in halides, and a like calculation of neutral oxygen vacancies was 0.8 eV off."}, "notes": ["Charges from +3 to +1 were calculated, in a supercell of 64 atoms whose images lie 12.1 Å apart. There, at one mean-value k-point, away from Γ, VASP relaxed six defect structures with PBEsol, and then, with r²SCAN+rVV10, the best at each charge that the defect held. A relaxation stops, often at its first step in the second functional, once it is predicted to gain under 4 meV more in the first or 8 meV in the second, and that gain is counted. One that runs out of steps may have up to 50 meV left. The size correction (after Kumagai and Oba) uses a static permittivity of 14.5, from our DFT code's perturbation theory with r²SCAN. That functional gives this crystal a direct gap of only 0.26 eV, so the permittivity is a rough one, from a coarse k-mesh that avoids the points of high symmetry."], "caution": "Some of these results are doubtful; see the notes after them.", "structure": {"cell": {"a": 12.114}, "sites": [["In", "16e", 0.1251, 0.1251, 0.1251], ["In", "16e", 0.6228, 0.6228, 0.6228], ["As", "4a", 0, 0, 0], ["As", "24g", 0.5004, 0.25, 0.25], ["P", "4b", 0.5, 0.5, 0.5]], "relaxed_in": "r²SCAN+rVV10", "starting_structure": "an ordered model of a disordered alloy, made by putting other elements into a structure from the Materials Project or the Crystallography Open Database and relaxing it with the learned potential PET-OMat"}, "values": {"host_band_gap_eV": 0.53, "stable_charges": [1, 0], "further_charges_may_be_stable": true, "transition_levels": [{"charges": "+1/0", "above_valence_band_eV": 0.53, "below_conduction_band_eV": 0.0, "kind": "shallow donor"}], "formation_energy_with_fermi_level_at_valence_band_top_eV": {"+1": 1.48, "0": 2.0}, "formation_energy_with_fermi_level_in_mid_gap_eV": 1.74, "growth_for_these_energies": {"favours_the_defect": "most", "chemical_potentials_from_elements_at_0_K_eV": {"P": -0.7}, "in_equilibrium_with": ["elemental In", "solid InAs from the Materials Project"]}, "opposite_growth": {"chemical_potentials_from_elements_at_0_K_eV": {"P": 0.0}, "in_equilibrium_with": ["elemental P"], "adds_to_formation_energy_eV": 0.71}}, "ground_state": {"method": "r²SCAN+rVV10", "program": "our DFT code", "energy_above_hull_meV_per_atom": 2, "magnetic_order": "none"}, "notes_on_the_results": {"notes": ["Aligned by the mean electrostatic potential, HSE06's valence-band top lies 0.15 eV below r²SCAN+rVV10's, and its conduction-band bottom 0.15 eV above r²SCAN+rVV10's, whose gap is 0.23 eV with the supercell's settings. Unless it is said below, a deep level stays put while those edges move, so its depth changes by that edge's shift.", "The level (+1/0) is shallow: no supercell had that charge, and a hydrogen-like model with a calculated band mass of 0.051 free-electron masses binds it by under 0.01 eV.", "At a charge of +1, its 4 nearest In (at first 2.58 Å away) move by up to 0.6 Å outwards and 0.4 Å inwards.", "These energies put the crystal 2 meV per atom above its competing phases of other formulas, which is within the functional's error, so it is taken as level with them, which narrows the chemical potentials' range or fixes them.", "No run was made at a charge of 0, so a deeper state there isn't ruled out. No run was made at a negative charge, since the search stops where PBEsol shows no level of the defect's own for more electrons, so such a state isn't ruled out.", "With so narrow a gap in r²SCAN the bands are far from parabolic, so the band mass is rough, and so is a shallow level's depth.", "The remaining notes are on the crystal's structure and ground state.", "In r²SCAN+rVV10, a gap as narrow as this crystal's is often half the real one, or less."]}, "run_times": {"this_property": ["Our DFT code, r²SCAN single point, 2 runs (16 atoms): 9 s (3×3×3 k-mesh) and 18 s (5×5×5 k-mesh) on 4 vCPUs (AMD EPYC).", "Our DFT code, r²SCAN single point with band energies (16 atoms, 4×4×4 k-mesh, bands at 32 k-points): 14 s on 16 vCPUs (AMD EPYC).", "Our DFT code, r²SCAN single point with band energies, 3 runs (16 atoms, 4×4×4 k-mesh): from 13 s (bands at 2 k-points) to 17 s (bands at 4 k-points) on 4 vCPUs (AMD EPYC), summing to 45 s.", "Our DFT code, HSE06 single point (16 atoms, 4×4×4 k-mesh): 1.7 min on 16 vCPUs (AMD EPYC).", "Our DFT code, HSE06 single point with band energies (16 atoms, 4×4×4 k-mesh, bands at 2 k-points): 2.8 min on 16 vCPUs (AMD EPYC).", "Our DFT code, r²SCAN DFPT permittivity and Born charges with their ground state (16 atoms, 3×3×3 k-mesh): 91 s on 16 vCPUs (AMD EPYC).", "Our DFT code, r²SCAN DFPT Γ-point phonons with their ground state (16 atoms, 3×3×3 k-mesh): 12 min on 16 vCPUs (AMD EPYC).", "pydefect, finite-size charge corrections, 7 runs: 2 to 4 s each on 4 vCPUs, summing to 20 s.", "Its runs, timed or not, include those on the perfect crystal, and any on an element, but not those behind its hull of competing phases."]}}